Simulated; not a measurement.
{"formula": "Ba2Ag3Zn4In", "space_group": "P-4m2", "property": "optical response and colour of a metal", "method": {"name": "r²SCAN", "program": "dft", "known_error": "In our tests on 21 metals, its reflectance near 633 nm missed the measured one by 4 percentage points in the median, but by 19 to 28 in copper, TiN and AuAl₂, and in an earlier test by 38 in VN."}, "notes": ["The spectrum is that of independent particles, without local fields or spin–orbit coupling. The free electrons' damping isn't calculated, but taken as 0.1 eV. The transitions between bands are smeared by 0.1 eV, and their lifetimes, which would smooth peaks and dips, are left out.", "A reflectance is a flat surface's at normal incidence, and the colour is that of its mirror reflection in daylight. They and ε are means over polarisations. The film is free-standing and has that mean ε, and the sunlight is AM1.5G. The sphere is far smaller than the wavelength, and a value for a range is a mean over photon energy.", "r²SCAN puts the filled d bands of Ag too high, so any transitions from them begin too low, in a true metal by some tenths of an eV.", "The lowest plasmon is taken as the first energy at which ε₁ rises through zero with an ε₂ under 2, or under 5 if that zero is sharp. The strongest peak of energy loss can lie far higher. Over 8 eV ε₁ often grazes zero, so the plasmon can be many eV wide, and another zero could have counted. Its energy hasn't been tested against measurement."], "structure": {"cell": {"a": 4.667, "c": 10.936}, "sites": [["Ba", "2g", 0, 0.5, 0.255], ["Ag", "1a", 0, 0, 0], ["Ag", "2g", 0, 0.5, 0.6196], ["Zn", "1c", 0.5, 0.5, 0.5], ["Zn", "1d", 0, 0, 0.5], ["Zn", "2g", 0, 0.5, 0.8671], ["In", "1b", 0.5, 0.5, 0]], "relaxed_in": "r²SCAN", "starting_structure": "a calculated one from the Alexandria database"}, "values": {"unscreened_plasma_energy_of_free_electrons_eV": 3.95, "least_unscreened_plasma_energy_over_polarisations_eV": 3.12, "polarisation_of_plasmon_and_onset": "across c", "lowest_plasmon_eV": 9.36, "interband_onset_eV": null, "reflectance_percent": {"450 nm": 64, "550 nm": 68, "633 nm": 71, "650 nm": 71}, "permittivity_at_633_nm": {"ε1": -14, "ε2": 14}, "interband_ε2": {"0.5 eV": 100, "0.75 eV": 54, "1 eV": 40, "1.25 eV": 32, "1.5 eV": 24, "2 eV": 13, "3 eV": 5.0, "5 eV": 4.0}, "plasmonic_quality_−ε1/ε2_at_633_nm": 0.95, "colour_CIELAB": {"L*": 86, "a*": 0, "b*": 4, "C*": 4}, "sunlight_absorbed_by_an_opaque_piece_percent": 30, "daylight_through_a_10_nm_film_percent": 31, "width_of_hyperbolic_range_eV": 0.0, "absorption_of_a_small_sphere_in_water_um2_per_um3": {"400 to 700 nm": 25, "700 to 1350 nm": 4.2}, "mean_interband_ε2_from_800_to_2500_nm": 45}, "ground_state": {"method": "r²SCAN", "program": "dft", "energy_above_hull_meV_per_atom": 67, "magnetic_order": "none"}, "notes_on_the_results": {"notes": ["The free electrons' plasma energy is 3.95 eV (4.3 across c and 3.1 along c). The plasmon is given for light polarised across c, where the crystal conducts best. With the transitions between bands, the lowest plasmon lies at 9.36 eV, where that polarisation's ε₁ rises through zero and ε₂, with the free electrons' part, is 1.2.", "Up to 8 eV, the mean ε₂ of the transitions between bands has a local peak of 5.1 at 5.2 eV. For light polarised across c, the ε₂ of the transitions between bands is already over 1 at 0.3 eV, the lowest energy that is looked at, so no onset is given. A clear window, in which it stays under 1 just above the plasmon, is looked for only where the plasmon lies under 5 eV.", "At 633 nm, depending on the polarisation, it reflects 70% across c and 73% along c, a contrast of 3 points.", "Between 0.5 and 5 eV, a small sphere of it in water absorbs with its most prominent peak at 4.60 eV, where its cross-section for each volume is 104 μm² per μm³ and ε is −1.7 + 3.9i. The sphere's plasmon needs ε₁ near −3.5 and a small ε₂.", "From 3.37 eV to 3.56 eV, ε₁ is negative for one polarisation and positive for another. But to count as hyperbolic it has to be larger in size than ε₂ in both, and no such range is 0.05 eV wide. Within that stretch it comes nearest at 3.48 eV, where ε is −3.4 + 3.9i across c and 0.41 + 7.1i along c."]}, "run_times": {"this_property": ["r²SCAN single point with independent-particle optics (10 atoms, 256 k-points, 128-point k-mesh for the optics, 149 bands, k·p interpolation between the k-points): 2.2 min on 4 vCPUs (AMD EPYC)."]}}